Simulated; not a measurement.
{"film": "amorphous InGaZnO₄ of low density (4.75 g/cm³)", "defect": "one added H", "method": "Plane-wave PAW DFT in VASP 6.6.1, with the potentials In_d, Ga_d_GW, Zn, O and H, at 450 eV, in a periodic amorphous cell of about 72 metal atoms, made self-consistent at the one k-point (¼, ¼, ¼). Each run begins with a rough one in PBEsol, which in a charged cell gives a BRMIX warning, as it starts from neutral atoms. Every run is a single point at a structure that r²SCAN relaxed in our DFT code, in a cell that a learned potential had quenched. A defect's structure is a minimum from a search about one site. It needn't be the lowest there, nor its charge the stable one. The cell has one defect for about 100 O, and a uniform background cancels any charge. Its O are matched to the perfect film's by the least movement, which also names any vacant site, and a distance from the defect is from the nearest of that site and its H. r²SCAN and LAK are meta-GGAs, and HSE06 is a screened hybrid. A shift is a core electron's binding energy, as XPS sees it, less its element's mean in the perfect cell. An initial-state shift has no hole, and is that of the depth of r²SCAN's 1s level, for the metals too. A shift with the hole comes from the cost in total energy of taking an electron from one atom's O 1s, In 3d, Ga 2p or Zn 2p shell and out of the cell, while the valence electrons relax, without spin, and the atoms and the other core electrons are held. That cost less the 1s level's depth is set against its mean over eight O, or two atoms of that metal, drawn at random from the perfect cell, and the difference is added to the initial-state shift. A defect's cell is aligned with the perfect one on the levels of the half of the atoms that lie furthest from the defect. The atoms described are any hydroxyl's O, the nearest metal to any H on metal and, where electrons are trapped, the nearby metal or pair of metals whose spheres gain most s electrons in r²SCAN. Beside an H, those must also match the metals that hold the electrons in our DFT code. If that leaves no O or no metal, the most changed one is added, which is that within 4 Å whose 1s level the defect moves most, up or down. In, Ga and Zn count as bonded to O within 2.65, 2.35 and 2.5 Å, and to H within 2.45, 2.2 and 2.25, and H to O within 1.3.", "film's_making": "The film is modelled by 8 cubic, periodic and stoichiometric cells of 168 atoms, with no surface and no hydrogen of their own. A learned potential cooled each from a melt, at 10 K/ps from 1,900 to 700 K, in a swollen box that it then released, which left it less dense, with wider voids. r²SCAN relaxed the cells to zero pressure, though a cube keeps a shear stress of about 1 GPa, and aged them: it put a vacancy (neutral, and +2) or a proton at each O, or a hydride beside each metal atom, relaxed, undid that and relaxed again, and kept any form that was over 0.04 eV lower with no O–O or metal–metal bond. A wider search can still find lower ones. A sputtered or ALD film isn't made so, and its structure may differ.", "known_errors": "An initial-state shift can have the wrong sign beside a defect: in our first 450 or so defects, r²SCAN's hole added 0.4 to 1.0 eV at a hydroxyl, and took 0.3 to 1.0 eV from a metal with trapped electrons, 0.2 ± 0.1 from a hydride's metal and 0.1 ± 0.2 from an O beside a vacancy. Beside a charged defect that was alone, with no free carriers, the shifts would be roughly 0.2 eV higher for each positive charge and lower for each negative one, which can be 100% of them, and that isn't added. The few drawn atoms leave the zero of the shifts with a hole unsure by about 0.04 eV, or 8% of a shift of 0.5 eV. In five defects' cells, a cutoff of 600 eV or four k-points moved r²SCAN's shifts by at most 0.01 eV, or 2% of their mean size. Between gases, such shifts were within about 5% of those of PySCF with all electrons, though each metal had only two or three gases. No larger cell was tried, and no second code has repeated a film.", "lab_check": "Against hydroxyls' measured O 1s shifts in eight crystalline hydroxides and oxyhydroxides, r²SCAN's were 14% (0.16 eV) off on average, mostly too small, which passes our bar of 25%. LAK's and HSE06's were 12% off. In amorphous InGaZnO₄, ZnGa₂O₄ and ZnAl₂O₄, seven separations of O 1s from a metal's line, less the same in that metal's own oxide, were 92% (0.23 eV) off in r²SCAN, which misses that bar, though the sources themselves scatter by 0.1 to 0.3 eV. The shifts of metal–metal bonds in GaSe and InSe had the right sign and were 33% too small, but are too few for a test. No shift at a vacancy or a hydride was checked.", "series": "XPS shifts: added H atoms in amorphous InGaZnO₄ of low density (4.75 g/cm³)", "cell": {"name": "cell 2, site 127", "atoms_with_no_defect": "In24 Ga24 Zn24 O96", "side_Å": 13.91, "film's_density_g/cm³": 4.75}, "charge": "+1", "hydrogen_is": "a hydroxyl", "atoms_within_4_Å_of_the_defect_or_described_below,_by_their_numbers_in_this_cell,_xyz_in_Å": "H 168: 0.00 0.00 0.00; O 96: -0.38 0.86 0.42; O 127: 0.58 -1.23 -0.52; Ga 46: 0.55 2.07 -0.56; Zn 69: 0.03 0.48 2.30; Zn 65: -0.62 -2.17 0.79; O 145: -0.72 -1.33 2.50; In 16: -0.49 -2.03 -2.27; Ga 36: 2.27 -1.77 -1.16; O 147: 0.71 1.83 -2.44; O 134: 2.03 0.41 2.38; O 100: 2.41 2.09 -0.26; O 74: -1.67 -2.79 -0.68; O 132: 2.81 -0.48 -2.37; O 167: -1.17 -0.51 -3.50; O 106: -0.28 3.66 -0.70; Zn 53: 2.96 -1.37 1.88; Zn 57: 2.88 1.37 -2.01; Zn 66: 3.41 1.34 1.27; O 86: 1.68 -2.74 2.26; Ga 26: -0.25 1.00 -3.85", "about_this_form": ["The film doesn't go back once this defect is undone, so its changes include a lasting rearrangement."], "atoms": [{"line": "O 1s of atom 96", "is": "a hydroxyl's O", "neighbours_(and_how_many_O_each_metal_has)": "Ga at 1.81 Å (4 O), Zn at 1.96 Å (4 O); H at 1.034 Å", "from_the_defect_Å": 1.03, "in_the_perfect_film": "Ga at 1.80 Å (4 O), Zn at 1.91 Å (4 O), In at 2.10 Å (5 O)", "moved_from_there_Å": 0.63, "initial-state_shift_in_r²SCAN_eV": 0.73, "of_which_the_change_from_the_perfect_film_eV": 1.02, "shift_with_the_hole_eV": {"r²SCAN": 1.41, "LAK": 1.48, "HSE06": 1.46}}, {"line": "Zn 2p of atom 57", "is": "the most changed metal within 4 Å", "neighbours": "O at 1.88, 1.89, 1.96 and 2.26 Å; nearest metal Ga at 2.83 Å", "from_the_defect_Å": 3.77, "in_the_perfect_film": "O at 1.86, 1.89 and 1.90 Å; nearest metal Ga at 2.96 Å", "moved_from_there_Å": 0.56, "initial-state_shift_in_r²SCAN_eV": 0.34, "of_which_the_change_from_the_perfect_film_eV": -0.4, "shift_with_the_hole_eV": {"r²SCAN": 0.4, "LAK": 0.4, "HSE06": 0.41}}], "other_atoms_within_4_Å": {"columns": "the atom (and its neighbours), its distance from the defect in Å, its initial-state shift in r²SCAN, and the change in that from the perfect film, in eV", "rows": ["O 127 (InGaZn, was InGa2) 1.46 0.17 -0.12", "Ga 46 (4 O) 2.21 0.47 0.35", "Zn 69 (4 O) 2.35 0.32 0.24", "Zn 65 (3 O) 2.39 0.94 0.11", "O 145 (GaZn2) 2.92 0.49 -0.08", "In 16 (5 O) 3.08 0.26 0.01", "Ga 36 (4 O) 3.10 -0.03 -0.09", "O 147 (InGa2Zn, was InGa2) 3.13 0.68 0.17", "O 134 (Zn4) 3.15 0.10 0.15", "O 100 (InGaZn2) 3.20 0.72 0.14", "O 74 (InGaZn) 3.32 0.36 -0.06", "O 132 (InGaZn) 3.70 0.18 -0.02", "O 167 (InGaZn) 3.73 0.01 0.02", "O 106 (InGa2, was In2Ga) 3.74 0.22 0.95", "Zn 53 (4 O) 3.76 0.22 0.00", "Zn 66 (4 O) 3.88 0.17 0.05", "O 86 (InGaZn) 3.93 -0.04 -0.02", "Ga 26 (4 O) 3.99 -0.03 0.14"]}, "initial-state_shifts_in_r²SCAN_of_the_cell's_95_O_other_than_a_hydroxyl's": {"mean_change_from_the_perfect_film_of_the_10_within_4_Å_eV": 0.11, "greatest_eV": {"here": 1.14, "at_the_same_sites_in_the_perfect_film": 1.26}, "number_over_+0.8_eV": {"here": 3, "at_the_same_sites_in_the_perfect_film": 3}}, "rough_addition_to_the_shifts_beside_the_defect_if_it_were_alone,_with_no_background_or_free_carriers,_as_a_point_charge_in_the_film's_calculated_static_permittivity_eV": 0.3, "mean_seconds_for_one_hole_on_16_vCPUs,_with_the_last_two_starting_from_r²SCAN's_orbitals": {"the start in PBEsol": 462, "r²SCAN": 745, "LAK": 782, "HSE06": 3586}, "run_times": ["r²SCAN ground state, with core levels and field gradients, in VASP, 2 runs (168 to 169 atoms): 542 to 996 s each on 16 vCPUs (Intel Xeon).", "single points with a core hole in r²SCAN, then LAK, then HSE06, in VASP, 2 runs (169 atoms): 4,968 to 6,184 s each on 16 vCPUs (AMD EPYC).", "LAK ground state, with core levels and field gradients, in VASP (169 atoms): 654 s on 16 vCPUs (Intel Xeon).", "HSE06 ground state, with core levels and field gradients, in VASP (169 atoms): 3,212 s on 16 vCPUs (AMD EPYC)."]}